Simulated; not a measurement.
{"series": "Responses to fields and strains: GaN with 4 Mg on cation sites and 4 Si on cation sites, in a cell of 48 formula units, as a film", "what_changes": "the strain", "about": "These values are gathered from the members' own records, and the series may have further members that aren't given here. A pair of members is compared in the methods that have both. The methods disagree on it if two put it in opposite orders, each by more than any stated margin, and it's otherwise too close to tell if one is within that margin. Signs are counted likewise. A percentage is null where the mean size is within the margin. Agreement between methods doesn't show that they're right.", "quantities": [{"quantity": "the wurtzite phase's static permittivity along c", "methods_and_checks": ["DFT, for one domain at 0 K, from structures that the learned potential PET-MAD proposed. Each functional has its own relaxations. Against measurements, the static permittivity of stress-free cells in r²SCAN+rVV10 had errors of +0 to +1% (2 values) in GaN."], "members": [{"member": "-2%", "r²SCAN+rVV10": 10.36, "r²SCAN": 10.47, "PBEsol": 11.0, "LDA": 10.56}, {"member": "0%", "r²SCAN+rVV10": 10.59, "r²SCAN": 10.69, "PBEsol": 11.27, "LDA": 10.81}, {"member": "2%", "r²SCAN+rVV10": 10.84, "r²SCAN": 10.92, "PBEsol": 11.57, "LDA": 11.09}], "agreement": {"margin": 0.05, "all methods": {"on_each_member's_sign": {"agree": 3, "disagree": 0}, "on_each_pair's_order": {"agree": 3, "disagree": 0}}, "r²SCAN against r²SCAN+rVV10": {"on_each_member's_sign": {"agree": 3, "disagree": 0}, "on_each_pair's_order": {"agree": 3, "disagree": 0}, "mean_difference": 0.0967, "mean_absolute_difference_as_percent_of_the_mean_size": 0.9, "mean_absolute_difference_in_changes_between_members_as_percent_of_their_mean_size": 6.3}, "PBEsol against r²SCAN+rVV10": {"on_each_member's_sign": {"agree": 3, "disagree": 0}, "on_each_pair's_order": {"agree": 3, "disagree": 0}, "mean_difference": 0.683, "mean_absolute_difference_as_percent_of_the_mean_size": 6.4, "mean_absolute_difference_in_changes_between_members_as_percent_of_their_mean_size": 18.7}, "LDA against r²SCAN+rVV10": {"on_each_member's_sign": {"agree": 3, "disagree": 0}, "on_each_pair's_order": {"agree": 3, "disagree": 0}, "mean_difference": 0.223, "mean_absolute_difference_as_percent_of_the_mean_size": 2.1, "mean_absolute_difference_in_changes_between_members_as_percent_of_their_mean_size": 10.4}}}, {"quantity": "the wurtzite phase's e33, in C/m²", "methods_and_checks": ["DFT, for one domain at 0 K, from structures that the learned potential PET-MAD proposed. Each functional has its own relaxations. This quantity wasn't checked against measurements in GaN."], "members": [{"member": "-2%", "r²SCAN+rVV10": 0.57, "r²SCAN": 0.5, "PBEsol": 0.54, "LDA": 0.62}, {"member": "0%", "r²SCAN+rVV10": 0.81, "r²SCAN": 0.74, "PBEsol": 0.78, "LDA": 0.85}, {"member": "2%", "r²SCAN+rVV10": 1.08, "r²SCAN": 1.01, "PBEsol": 1.06, "LDA": 1.12}], "agreement": {"margin": 0.015, "all methods": {"on_each_member's_sign": {"agree": 3, "disagree": 0}, "on_each_pair's_order": {"agree": 3, "disagree": 0}}, "r²SCAN against r²SCAN+rVV10": {"on_each_member's_sign": {"agree": 3, "disagree": 0}, "on_each_pair's_order": {"agree": 3, "disagree": 0}, "mean_difference": -0.07, "mean_absolute_difference_as_percent_of_the_mean_size": 8.5, "mean_absolute_difference_in_changes_between_members_as_percent_of_their_mean_size": 0.0}, "PBEsol against r²SCAN+rVV10": {"on_each_member's_sign": {"agree": 3, "disagree": 0}, "on_each_pair's_order": {"agree": 3, "disagree": 0}, "mean_difference": -0.0267, "mean_absolute_difference_as_percent_of_the_mean_size": 3.3, "mean_absolute_difference_in_changes_between_members_as_percent_of_their_mean_size": 2.0}, "LDA against r²SCAN+rVV10": {"on_each_member's_sign": {"agree": 3, "disagree": 0}, "on_each_pair's_order": {"agree": 3, "disagree": 0}, "mean_difference": 0.0433, "mean_absolute_difference_as_percent_of_the_mean_size": 5.3, "mean_absolute_difference_in_changes_between_members_as_percent_of_their_mean_size": 2.0}}}, {"quantity": "the wurtzite phase's d33 with its plane clamped, in pm/V", "methods_and_checks": ["DFT, for one domain at 0 K, from structures that the learned potential PET-MAD proposed. Each functional has its own relaxations. This quantity wasn't checked against measurements in GaN."], "members": [{"member": "-2%", "r²SCAN+rVV10": 1.34, "r²SCAN": 1.2, "PBEsol": 1.36, "LDA": 1.44}, {"member": "0%", "r²SCAN+rVV10": 2.13, "r²SCAN": 1.97, "PBEsol": 2.18, "LDA": 2.22}, {"member": "2%", "r²SCAN+rVV10": 3.18, "r²SCAN": 3.01, "PBEsol": 3.31, "LDA": 3.28}], "agreement": {"margin": 0.05, "all methods": {"on_each_member's_sign": {"agree": 3, "disagree": 0}, "on_each_pair's_order": {"agree": 3, "disagree": 0}}, "r²SCAN against r²SCAN+rVV10": {"on_each_member's_sign": {"agree": 3, "disagree": 0}, "on_each_pair's_order": {"agree": 3, "disagree": 0}, "mean_difference": -0.157, "mean_absolute_difference_as_percent_of_the_mean_size": 7.1, "mean_absolute_difference_in_changes_between_members_as_percent_of_their_mean_size": 1.6}, "PBEsol against r²SCAN+rVV10": {"on_each_member's_sign": {"agree": 3, "disagree": 0}, "on_each_pair's_order": {"agree": 3, "disagree": 0}, "mean_difference": 0.0667, "mean_absolute_difference_as_percent_of_the_mean_size": 3.0, "mean_absolute_difference_in_changes_between_members_as_percent_of_their_mean_size": 6.0}, "LDA against r²SCAN+rVV10": {"on_each_member's_sign": {"agree": 3, "disagree": 0}, "on_each_pair's_order": {"agree": 3, "disagree": 0}, "mean_difference": 0.0967, "mean_absolute_difference_as_percent_of_the_mean_size": 4.4, "mean_absolute_difference_in_changes_between_members_as_percent_of_their_mean_size": 0.5}}}, {"quantity": "the wurtzite phase's thickness coupling kt², in %", "methods_and_checks": ["DFT, for one domain at 0 K, from structures that the learned potential PET-MAD proposed. Each functional has its own relaxations. This quantity wasn't checked against measurements in GaN."], "members": [{"member": "-2%", "r²SCAN+rVV10": 0.8, "r²SCAN": 0.6, "PBEsol": 0.8, "LDA": 0.9}, {"member": "0%", "r²SCAN+rVV10": 1.8, "r²SCAN": 1.5, "PBEsol": 1.7, "LDA": 1.9}, {"member": "2%", "r²SCAN+rVV10": 3.5, "r²SCAN": 3.1, "PBEsol": 3.3, "LDA": 3.6}], "agreement": {"margin": 0.15, "all methods": {"on_each_member's_sign": {"agree": 3, "disagree": 0}, "on_each_pair's_order": {"agree": 3, "disagree": 0}}, "r²SCAN against r²SCAN+rVV10": {"on_each_member's_sign": {"agree": 3, "disagree": 0}, "on_each_pair's_order": {"agree": 3, "disagree": 0}, "mean_difference": -0.3, "mean_absolute_difference_as_percent_of_the_mean_size": 14.8, "mean_absolute_difference_in_changes_between_members_as_percent_of_their_mean_size": 7.4}, "PBEsol against r²SCAN+rVV10": {"on_each_member's_sign": {"agree": 3, "disagree": 0}, "on_each_pair's_order": {"agree": 3, "disagree": 0}, "mean_difference": -0.1, "mean_absolute_difference_as_percent_of_the_mean_size": 4.9, "mean_absolute_difference_in_changes_between_members_as_percent_of_their_mean_size": 7.4}, "LDA against r²SCAN+rVV10": {"on_each_member's_sign": {"agree": 3, "disagree": 0}, "on_each_pair's_order": {"agree": 3, "disagree": 0}, "mean_difference": 0.1, "mean_absolute_difference_as_percent_of_the_mean_size": 4.9, "mean_absolute_difference_in_changes_between_members_as_percent_of_their_mean_size": 0.0}}}, {"quantity": "the wurtzite phase's C33, in GPa", "methods_and_checks": ["DFT, for one domain at 0 K, from structures that the learned potential PET-MAD proposed. Each functional has its own relaxations. Against measurements, the stiffness of stress-free cells in r²SCAN+rVV10 had errors of −2 to +5% (5 values) in GaN."], "members": [{"member": "-2%", "r²SCAN+rVV10": 425.0, "r²SCAN": 419.0, "PBEsol": 401.0, "LDA": 429.0}, {"member": "0%", "r²SCAN+rVV10": 381.0, "r²SCAN": 376.0, "PBEsol": 359.0, "LDA": 384.0}, {"member": "2%", "r²SCAN+rVV10": 340.0, "r²SCAN": 336.0, "PBEsol": 320.0, "LDA": 342.0}], "agreement": {"margin": 1.5, "all methods": {"on_each_member's_sign": {"agree": 3, "disagree": 0}, "on_each_pair's_order": {"agree": 3, "disagree": 0}}, "r²SCAN against r²SCAN+rVV10": {"on_each_member's_sign": {"agree": 3, "disagree": 0}, "on_each_pair's_order": {"agree": 3, "disagree": 0}, "mean_difference": -5.0, "mean_absolute_difference_as_percent_of_the_mean_size": 1.3, "mean_absolute_difference_in_changes_between_members_as_percent_of_their_mean_size": 2.4}, "PBEsol against r²SCAN+rVV10": {"on_each_member's_sign": {"agree": 3, "disagree": 0}, "on_each_pair's_order": {"agree": 3, "disagree": 0}, "mean_difference": -22.0, "mean_absolute_difference_as_percent_of_the_mean_size": 5.8, "mean_absolute_difference_in_changes_between_members_as_percent_of_their_mean_size": 4.7}, "LDA against r²SCAN+rVV10": {"on_each_member's_sign": {"agree": 3, "disagree": 0}, "on_each_pair's_order": {"agree": 3, "disagree": 0}, "mean_difference": 3.0, "mean_absolute_difference_as_percent_of_the_mean_size": 0.8, "mean_absolute_difference_in_changes_between_members_as_percent_of_their_mean_size": 2.4}}}]}